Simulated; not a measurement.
{"what": "Decomposition of RuOF3 in the gas", "formula": "RuOF3", "about": "The first step by which one uncharged molecule falls into two, in the gas, which competes with atomic layer deposition. Routes of several steps, chains of radicals, reactions between molecules and those on surfaces weren't searched, and any of them can be far faster. The molecule is a precursor, a co-reactant or a possible by-product of a cycle that deposits a conductor, and may never have been made. Formulas show which atoms are joined, and no multiple bonds.", "method": {"program": "The DFT code, in Gaussian basis sets, with all electrons and scalar relativity (X2C), but for the values that are marked as in plane waves.", "search": "The learned potential OrbMol-v2 searched each species' shapes, conformers and spins. It also ranked the breaking of every bond outside a ring, and the usual eliminations, in which an atom or group moves through a ring of up to six to another that then leaves. It sought the saddles of up to six with low products. DFT followed the loss of each ligand from a metal, and what the potential found likeliest of the rest. Retro-ene steps, those that break two bonds of a ring, and most within one alkyl group weren't searched.", "structures": "The lowest few forms of each low spin, and the saddles, were relaxed in PBE0-D3(BJ), which also gave the harmonic vibrations. That used x2c-TZVPPall on C and H, and the energies' basis on other atoms.", "energies": "Single points on those structures, each with a search for lower electronic states, in x2c-TZVPPall (quadruple zeta from K on) with added diffuse functions, and with no counterpoise correction. Open shells are unrestricted, and so is a singlet where that lowers it. Each species has the spin that is lowest in ωB97M-V, which is the main method, and a saddle has the molecule's. ωB97M(2) is a double hybrid, which can fail badly for a partly filled d shell.", "CCSD(T)": "On restricted Hartree–Fock orbitals, in x2c-TZVPPall, plus MP2's change on going to x2c-QZVPPall with added diffuse functions. Hf to Hg instead have cc-pwCVTZ-PP and cc-pwCVQZ-PP, with core potentials. The valence is correlated, with any shells just under it. It isn't extrapolated to a complete basis.", "plane_waves": "Four functionals that are used on metals' surfaces are shown for comparison, and enter no rate. They are PAW single points on the same structures and spins, with 10 Å or more between periodic images, and cutoffs centred on 510 or 570 eV. RPBE has no dispersion, and optB88-vdW is close kin to rev-vdW-DF2, so their agreement shows little.", "thermal_terms": "An ideal gas of rigid rotors with unscaled harmonic vibrations, in one conformer. The entropy of modes under about 100 cm⁻¹ is damped by Grimme's formula. All the methods share these terms, and the spin–orbit shift.", "charges_and_bond_orders": "Intrinsic charges come from the DFT code's own form of intrinsic atomic orbitals, and bond orders are Wiberg–Mayer indices in similar orbitals.", "rates": "A channel with a saddle has transition-state theory's rate, with no tunnelling. One without is a rough ceiling, as no path was calculated: the equilibrium constant, times the rate at which its products would rejoin at every collision of hard spheres 5 Å across. That ceiling and kT/h cap every channel. A barrier to rejoining, a change of spin or the need to line up can make the real rate lower by powers of ten. Each is then slowed to 100 Pa of N2 by Lindemann and Hinshelwood's formula, with strong collisions and harmonic states. They're forward rates alone, and an error of 10 kJ/mol changes one 8-fold at 300 °C. The shared entropies' error can be tenfold too, and isn't in the spread."}, "check_against_measurements": "On 30 measured transition metals' bond enthalpies (nearly all to F, Cl or methyl, and none of them to Zr or Hf), ωB97M-V is off by a mean of 18 kJ/mol (4.8%), and passes the marks that were set beforehand. Those had too few cases like this molecule's fastest channel to check it. Against 5 measured rates of silanes' and aluminium alkyls' eliminations at high pressure, the rates were off by a mean factor of 18.1 in ωB97M-V, 19.8 in PBE0-D3(BJ) and 86.0 in r²SCAN-D4. As free-energy barriers, in ωB97M-V, 8 differences between them of over 0.2 eV (0.68 on average) were 29% off, and 100% had the right sign. So ωB97M-V missed our pass mark (tenfold, with differences under 50% off and 85% right in sign). No transition metal's rate was checked, nor the slowing at low pressure.", "searched": {"starts_of_the_molecule": 26, "channels_ranked_by_the_learned_potential": 3, "saddles_sought": 0, "saddles_that_it_found": 0}, "doubts": ["Some of these results are doubtful; see the notes after them."], "channels": [{"reaction": "RuOF3 → RuOF2 + F", "how": "a ligand leaves the metal", "products_less_the_molecule": {"enthalpy_at_298_K_kJ_per_mol": {"ωB97M-V": 285.4, "PBE0-D3(BJ)": 298.4, "r²SCAN-D4": 337.2, "ωB97M(2)": 285.0, "CCSD(T)": 273.4}, "agreement": "They agree on its sign, and span 64 kJ/mol, or 22% of ωB97M-V's.", "the_same_in_plane_waves": {"rev-vdW-DF2": 346.4, "r²SCAN+rVV10": 341.2, "optB88-vdW": 341.5, "RPBE": 314.7}, "spin–orbit_shift_within_those_kJ_per_mol (self-consistent two-component PBE0's)": -2.6, "PBE0-D3(BJ)_entropy_at_298_K_and_1_bar_J_per_mol_K": 119}, "ceiling_on_the_forward_rate_at_300_°C": {"log10_per_s_in_100_Pa_of_N2": {"ωB97M-V": -10.9, "PBE0-D3(BJ)": -11.9, "r²SCAN-D4": -15.1, "ωB97M(2)": -10.9, "CCSD(T)": -9.9}, "in_ωB97M-V": {"at_high_pressure": {"log10_per_s": -9.8, "Arrhenius_energy_kJ_per_mol": 285, "log10_of_the_prefactor_per_s": 16.2}, "log10_of_the_share_of_10_Pa_of_this_reactant_that_this_step_alone_would_split_at_equilibrium": -7.8}}}, {"reaction": "RuOF3 → RuF3 + O", "how": "a ligand leaves the metal", "products_less_the_molecule": {"enthalpy_at_298_K_kJ_per_mol": {"ωB97M-V": 366.7, "PBE0-D3(BJ)": 375.8, "r²SCAN-D4": 434.9, "ωB97M(2)": 424.3, "CCSD(T)": 385.8}, "agreement": "They agree on its sign, and span 68 kJ/mol, or 19% of ωB97M-V's.", "the_same_in_plane_waves": {"rev-vdW-DF2": 503.2, "r²SCAN+rVV10": 439.3, "optB88-vdW": 488.9, "RPBE": 453.2}, "spin–orbit_shift_within_those_kJ_per_mol (self-consistent two-component PBE0's)": -1.2, "PBE0-D3(BJ)_entropy_at_298_K_and_1_bar_J_per_mol_K": 138}, "ceiling_on_the_forward_rate_at_300_°C": {"log10_per_s_in_100_Pa_of_N2": {"ωB97M-V": -17.4, "PBE0-D3(BJ)": -18.2, "r²SCAN-D4": -23.1, "ωB97M(2)": -22.2, "CCSD(T)": -19.0}, "in_ωB97M-V": {"at_high_pressure": {"log10_per_s": -16.2, "Arrhenius_energy_kJ_per_mol": 366, "log10_of_the_prefactor_per_s": 17.2}, "log10_of_the_share_of_10_Pa_of_this_reactant_that_this_step_alone_would_split_at_equilibrium": -11.1}}}], "these_channels_together": {"conditions": "10 Pa of the vapour in 100 Pa of N2. In ωB97M-V at 300 °C the fastest is RuOF3 → RuOF2 + F, which has only a ceiling. It's for single molecules, with no oligomer counted.", "fastest_of_them_at_300_°C": "the same in every method", "log10_of_the_ceiling_on_the_forward_rate_per_s": {"100 °C": {"ωB97M-V": -24.1, "PBE0-D3(BJ)": -25.8, "r²SCAN-D4": -31.1, "ωB97M(2)": -24.0, "CCSD(T)": -22.5}, "200 °C": {"ωB97M-V": -16.0, "PBE0-D3(BJ)": -17.3, "r²SCAN-D4": -21.3, "ωB97M(2)": -16.0, "CCSD(T)": -14.8}, "300 °C": {"ωB97M-V": -10.9, "PBE0-D3(BJ)": -11.9, "r²SCAN-D4": -15.1, "ωB97M(2)": -10.9, "CCSD(T)": -9.9}, "400 °C": {"ωB97M-V": -7.4, "PBE0-D3(BJ)": -8.3, "r²SCAN-D4": -10.9, "ωB97M(2)": -7.4, "CCSD(T)": -6.6}}, "spread_across_methods_in_powers_of_ten": {"100 °C": 8.6, "200 °C": 6.5, "300 °C": 5.2, "400 °C": 4.3}, "°C_at_which_the_ceiling_on_the_forward_rate_reaches_0.01_per_s": {"ωB97M-V": 665, "PBE0-D3(BJ)": 705, "r²SCAN-D4": "over 800", "ωB97M(2)": 660, "CCSD(T)": 625}, "°C_at_which_RuOF3 → RuOF2 + F_alone_would_split_1%_of_10_Pa_of_its_reactant_at_equilibrium": {"ωB97M-V": 760, "PBE0-D3(BJ)": "over 800", "r²SCAN-D4": "over 800", "ωB97M(2)": 760, "CCSD(T)": 720}}, "species": [{"species": "RuOF3", "spin_in_ωB97M-V": "doublet", "spins_relaxed_in_DFT": ["doublet", "quartet"], "in_PBE0-D3(BJ)": {"ligands": [{"ligand": "F", "count": 3, "distances_Å": {"Ru–F": [1.845]}, "summed_bond_order": 0.69, "intrinsic_charge_e": -0.47}, {"ligand": "O", "count": 1, "distances_Å": {"Ru–O": [1.616]}, "summed_bond_order": 1.85, "intrinsic_charge_e": -0.41}], "centre's_charge_e": {"intrinsic": 1.84, "Bader": 2.2}, "dipole_moment_D": 2.3, "highest_filled_level_eV": -8.81, "orbital_gap_eV": 3.73, "zero_point_energy_kJ_per_mol": 24.0, "entropy_at_298_K_J_per_mol_K": 344, "atoms_Å": "Ru 0.000 0.000 0.000; F 1.765 -0.422 0.334; F -0.576 -1.307 1.152; F 0.096 -0.735 -1.679; O -0.338 1.562 0.236"}}, {"species": "RuOF2", "spin_in_ωB97M-V": "singlet", "spins_relaxed_in_DFT": ["singlet", "triplet", "quintet"], "other_low_spins'_electronic_energies_over_it_kJ_per_mol": {"triplet": {"ωB97M-V": 15.3, "PBE0-D3(BJ)": 1.6, "r²SCAN-D4": -1.4, "ωB97M(2)": 30.7}}, "in_PBE0-D3(BJ)": {"ligands": [{"ligand": "F", "count": 2, "distances_Å": {"Ru–F": [1.841]}, "summed_bond_order": 0.65, "intrinsic_charge_e": -0.52}, {"ligand": "O", "count": 1, "distances_Å": {"Ru–O": [1.595]}, "summed_bond_order": 2.06, "intrinsic_charge_e": -0.37}], "centre's_charge_e": {"intrinsic": 1.41, "Bader": 1.77}, "atoms_Å": "Ru 0.000 0.000 0.000; F 1.560 0.420 -0.884; F 0.362 -1.703 0.599; O -1.317 0.879 0.195"}}, {"species": "F", "spin_in_ωB97M-V": "doublet"}, {"species": "RuF3", "spin_in_ωB97M-V": "quartet", "spins_relaxed_in_DFT": ["doublet", "quartet", "sextet"], "other_low_spins'_electronic_energies_over_it_kJ_per_mol": {"doublet": {"ωB97M-V": 34.8, "PBE0-D3(BJ)": 48.3, "r²SCAN-D4": 55.3, "ωB97M(2)": 33.1}}, "in_PBE0-D3(BJ)": {"ligands": [{"ligand": "F", "count": 1, "distances_Å": {"Ru–F": [1.857]}, "summed_bond_order": 0.76, "intrinsic_charge_e": -0.5}, {"ligand": "F", "count": 2, "distances_Å": {"Ru–F": [1.842]}, "summed_bond_order": 0.71, "intrinsic_charge_e": -0.53}], "centre's_charge_e": {"intrinsic": 1.57, "Bader": 1.77}, "atoms_Å": "Ru 0.000 0.000 0.000; F 1.503 0.713 -0.827; F 0.711 -1.628 0.487; F -1.142 1.424 -0.250"}}, {"species": "O", "spin_in_ωB97M-V": "triplet", "other_low_spins'_electronic_energies_over_it_kJ_per_mol": {"broken-symmetry singlet": {"ωB97M-V": 85.8, "PBE0-D3(BJ)": 72.3, "r²SCAN-D4": 61.5, "ωB97M(2)": 87.5}}}], "relaxed_again_in_plane_waves": {"method": "From the same search, relaxed in rev-vdW-DF2 with the spin held, and with vibrations by finite differences. Its entropy is harmonic, at 1 bar, with softer modes raised to 50 cm⁻¹.", "species": [{"species": "RuOF3", "in_rev-vdW-DF2": {"spin": "doublet", "entropy_at_298_K_J_per_mol_K": 352, "wavenumbers_cm⁻¹_(imaginary_as_negative)": "86 110 160 202 260 625 635 658 1000"}, "other_low_spins'_electronic_energies_over_it_kJ_per_mol": {"quartet": {"rev-vdW-DF2": 52.5, "r²SCAN+rVV10": 35.6, "optB88-vdW": 51.7, "RPBE": 47.3}}}]}, "notes_on_the_results": {"doubts": ["The methods disagree on the spin of RuOF2: the triplet is lower in r²SCAN-D4. Every value is for the singlet."]}, "run_times": ["search over shapes, conformers and spins, with the learned potential OrbMol-v2, 3 runs (4 to 5 atoms): 37 to 38 s each on 4 vCPUs (AMD EPYC, Intel Xeon).", "rev-vdW-DF2 relaxations and vibrations in plane waves, in the DFT code (5 atoms): 2,243 s on 8 vCPUs (AMD EPYC).", "single points in four functionals in plane waves, in the DFT code, 8 runs (1 to 5 atoms): 52 to 433 s each on 8 vCPUs (AMD EPYC).", "PBE0-D3(BJ) relaxations and vibrations, in the DFT code, 5 runs (1 to 5 atoms): 5 to 2,140 s each on 4 vCPUs (AMD EPYC).", "single points in four functionals, with PBE0's charges and bond orders, in the DFT code, 8 runs (1 to 5 atoms): 4 to 140 s each on 4 vCPUs (AMD EPYC).", "survey of the ways to fall apart, with the learned potential OrbMol-v2 (5 atoms): 21 s on 4 vCPUs (AMD EPYC).", "PBE0 single points without and with spin–orbit coupling, in the DFT code, 5 runs (1 to 5 atoms): 4 to 57 s each on 4 vCPUs (AMD EPYC).", "CCSD(T) in a triple-zeta basis, and MP2 in a quadruple-zeta one, in the DFT code, 3 runs (4 to 5 atoms): 27 to 270 s each on 8 vCPUs (AMD EPYC).", "CCSD(T) in a triple-zeta basis, and MP2 in a quadruple-zeta one, in the DFT code, 2 runs (1 atoms): 3 to 4 s each on 4 vCPUs (AMD EPYC)."]}